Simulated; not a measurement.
{"formula": "LiCuInF6", "space_group": "P4_2nm", "property": "effective masses", "method": {"name": "r²SCAN without spin–orbit coupling or phonons, as the bare bands' conductivity masses, averaged over each edge's carriers at 300 K", "program": "The DFT code and BoltzTraP2 26.3.1"}, "notes": ["A carrier's mass is the harmonic mean over directions.", "The distance to the next band is the least at one k-point, among the states within 0.1 eV of the edge.", "The masses are averaged over magnetic domains.", "Spin–orbit coupling on its heavy atoms can change the masses markedly.", "Spin–orbit coupling splits a degenerate valence top, and can make the holes' density-of-states mass lighter.", "The moments are held in their order, which a real crystal may have lost at 300 K. Another order, even of nearly the same energy, can halve or double a heavy mass.", "Values are capped at 50 mₑ. A heavier mass is only rough, and the interpolation's noise can make it far too light.", "The remaining notes are on the crystal's structure and ground state.", "r²SCAN can choose the wrong magnetic order, or give one to a crystal that really has none."], "caution": "Some of these results are doubtful; see the notes after them.", "structure": {"cell": {"a": 4.679, "c": 9.654}, "sites": [["Li", "2a", 0, 0, 0], ["Cu", "2a", 0, 0, 0.3283], ["In", "2a", 0, 0, 0.6596], ["F", "4c", 0.1915, 0.1915, 0.1595], ["F", "4c", 0.2027, 0.2027, 0.4939], ["F", "4c", 0.2102, 0.2102, 0.8262]], "relaxed_in": "r²SCAN", "starting_structure": "a calculated one from the Alexandria database"}, "values": {"electron_mass_mₑ": 45, "electron_masses_by_direction_mₑ": {"in the ab plane": 35, "along c": "over 50"}, "electron_density_of_states_mass_mₑ": 18, "effective_density_of_conduction_states_at_300_K_per_cm3": 2e+21, "distance_to_the_next_conduction_band_of_its_spin_eV": 0.0, "hole_mass_mₑ": "over 50", "hole_masses_by_direction_mₑ": {"in the ab plane": "over 50", "along c": "over 50"}, "hole_density_of_states_mass_mₑ": 42, "effective_density_of_valence_states_at_300_K_per_cm3": 6.8e+21, "distance_to_the_next_valence_band_of_its_spin_eV": 0.0}, "ground_state": {"method": "r²SCAN", "program": "dft", "energy_above_hull_meV_per_atom": 28, "magnetic_order": "antiferromagnetic"}, "notes_on_the_results": {"notes": ["Electrons: 35.1 mₑ in the ab plane and 97 along c, with a harmonic mean of 44.5. Their density-of-states mass, with all bands and valleys, is 18.4 mₑ. At the edge's own wavevector, the next band of its spin lies 0.04 eV higher. Among the states within 0.1 eV of the edge, that vertical distance falls to zero.", "Holes: 1800 mₑ in the ab plane and 160 along c, with a harmonic mean of 400. Their density-of-states mass, with all bands and valleys, is 41.9 mₑ. Two bands of one spin meet at the edge, to within 5 meV.", "The gap of these bands, 1.12 eV, is well under HSE06's, 4.47, but HSE06 can overstate the gaps of such compounds, so either may be the nearer.", "The magnetic cell is twice as large as the crystal's primitive cell. That folds the bands, so the next band can be the same one, brought from another wavevector.", "A check of the slopes at some points suggests that the interpolation makes the electrons about 11% too heavy.", "The remaining notes are on the crystal's structure and ground state.", "Without a U, the gap in r²SCAN of a compound with moments on an open d shell can be several times too narrow."], "on_the_method": {"known_error": "We have no test on magnets or on bands as narrow as its electrons' and holes', whose masses depend strongly on the functional, and whose real carriers often hop as small polarons."}}, "run_times": {"this_property": ["r²SCAN single point with band energies, 4 runs (36 atoms, 96 k-points, spin-polarised): from 42 s (bands at 44 k-points) to 7.6 min (bands at 320 k-points) on 16 vCPUs, summing to 13 min.", "BoltzTraP2, band interpolation and Boltzmann transport (36 atoms, 8 bands, 44 irreducible k-points): 5 s on 4 vCPUs (AMD EPYC).", "Together these used 3.5 vCPU-hours."]}}